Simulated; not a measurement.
{"step": "CH4* → CH3* + H*", "covered_by": "CH3*, 10 in the cell, or 8.6 a nm²", "face": "Al₃Sc(111)", "about": "Part of a network of reactions for the thermal atomic layer deposition of Al3Sc on itself. The slab was cut from the crystal at rev-vdW-DF2's lattice (a = 4.094 Å), and is 7.3 Å thick, with its lowest 50% of atoms held and Al and Sc outermost. In rev-vdW-DF2 it had the lowest surface energy of 9 endings of 5 low-index faces that aren't polar, each in its smallest cell, at chemical potentials midway between those of the film's equilibria with its two neighbouring solids. In rev-vdW-DF2's tests of this slab with Cl, CO and an adatom, a finer k-mesh than the energies' moved an energy of adsorption by up to 0.03 eV (2.3%), a wider cell (where the site was the same) by 0.04 eV (2.8%), and more held layers by 0.11 eV (7.6%), where the percentages are of those energies' mean size.", "method": "Plane-wave PAW DFT in our DFT code. rev-vdW-DF2 made the structures and vibrations, from starts that learned potentials proposed, and r²SCAN+rVV10, optB88-vdW and RPBE are single points on those structures. optB88-vdW is close kin to rev-vdW-DF2, so their agreement shows little. RPBE has no dispersion, so it binds large fragments too weakly, to the slab and to each other. A star marks what is adsorbed. Energies are electronic, with no zero-point energy unless they say so. PET-MAD ran with D3 dispersion. The slab is Al48Sc16, with its lowest 32 atoms held, in a cell of 1.16 nm² by 25 Å, with a dipole correction. Its k-mesh is 2×2 shifted for structures and 3×3 shifted for energies, which are extrapolated from a Gaussian smearing of 0.2 eV. Each energy had a search for lower electronic states. rev-vdW-DF2's also tested for a magnet, and the other methods have spin only where it found one. In a bond or a structure the slab's atoms are marked (s) and the layer's (l), and z is from the slab's highest atom under the layer alone. Atoms count as bonded within 1.22 times the sum of their covalent radii plus 0.1 Å, and hollows of different stacking aren't told apart. Wavenumbers are with the slab held still, so by the reduced mass the stretch of a bond to one of its atoms is too low, by up to about half where that atom is much the lighter. The layer is held still too, so the stretch of a heavy atom's bond to one of its light atoms can be several times too low. The layer's copies are spectators, and whatever the equation names is added to them. Every structure has that same count, which stay whole on the slab but are arranged anew, and its energy is taken against the layer alone, as its own search arranged it, which needn't be the lowest way. What is added can squeeze the spectators into the rest of a small cell, which can cost more than on a wide face at this coverage. Only a metal atom that is added, bare or in a complex, may bond to spectators, and not if one of its ligands is their like. Any other bond to one counts as another species, and so as another step. Whether such a layer would form, or last at a process's temperature, isn't tested here. Each reactant and product is at its lowest found, in a cell of its own with the whole layer.", "the_layer_alone_in_rev-vdW-DF2": {"copies_by_their_bonds": {"C to 1 Al and 1 Sc": 10}}, "search": "The learned potential PET-MAD began 18 scans and 40 guesses with the bonds half made, tried tops in 112 further arrangements of the spectators, and refined the lowest. DFT tried 3 of its lowest paths, and a lower one may exist. Moves between sites, of the spectators too, are taken to be faster than the step.", "known_errors": ["Against 15 barriers of small molecules on Ru, Rh, Ir and NiAl, derived from measurements (three are those of functionals that match molecular beams, one of them RPBE), the mean absolute error was 0.41 eV (46% of the mean size) in rev-vdW-DF2, 0.50 (55%) in r²SCAN+rVV10, 0.35 (39%) in optB88-vdW and 0.16 (18%) in RPBE. On average rev-vdW-DF2 put the 7 from the gas 0.56 eV (77%) too low, the 5 splittings on the surface 0.29 eV (31%) too low and the 3 recombinations 0.28 eV (22%) too high. In rev-vdW-DF2, 29 differences between them of over 0.2 eV (0.87 on average) were 58% off, and 86% had the right sign. So rev-vdW-DF2 missed our pass mark (0.2 eV and 25%, with differences under 50% off and 85% right in sign). RPBE met it. Trends between faces are barely tested. No measured case had a halogen, a precursor or a large ligand, or was on Mo or a silicide.", "That check is of clean faces. Among spectators only two values were checked, water's binding among O on Ru and CO's barrier to burning among O on Rh (with 0.44 of a layer, against the measured 0.5), and the mean absolute error was 0.18 eV (20% of the mean size) in rev-vdW-DF2, 0.33 (37%) in r²SCAN+rVV10, 0.18 (21%) in optB88-vdW and 0.27 (30%) in RPBE. These are too few for a pass.", "A lower arrangement may exist. A fragment that is no step's reactant has seldom had such a start.", "Of 161 random states and tops on covered faces, a search twice as long from another seed found one lower by over 0.1 eV for 29 (18%), by 1.12 eV at most, and only a higher one for 25. It found one for 1 of the 2 that had none.", "In 14 random cases with no spin in the narrower cells, VASP's r²SCAN+rVV10 gave the saddles' heights over their two ends within 0.008 eV of this program's on average (1.0% of their mean size), and 0.04 eV at worst."], "outcome": "The top is a saddle that was converged on DFT's forces, with a negative curvature along its mode. DFT relaxations from its two sides gave the structures before and after it. Those could stop at 0.05 eV/Å, so either may be a shelf and no true minimum.", "top_above_the_reactants_eV": {"covered": {"rev-vdW-DF2": 2.02, "r²SCAN+rVV10": 2.07, "optB88-vdW": 2.02, "RPBE": 2.45, "range": "0.43 eV, 20% of their mean size (0.05 eV without RPBE)"}, "clean": {"rev-vdW-DF2": 1.37, "r²SCAN+rVV10": 1.45, "optB88-vdW": 1.38, "RPBE": 1.56}}, "top_above_the_free_molecule_eV": {"covered": {"rev-vdW-DF2": 1.86, "r²SCAN+rVV10": 1.89, "optB88-vdW": 1.79, "RPBE": 2.56, "range": "0.77 eV, 38% of their mean size (0.10 eV without RPBE)", "signs": "agree"}, "clean": {"rev-vdW-DF2": 1.18, "r²SCAN+rVV10": 1.25, "optB88-vdW": 1.16, "RPBE": 1.65}}, "top_above_the_products_eV": {"covered": {"rev-vdW-DF2": 1.14, "r²SCAN+rVV10": 1.23, "optB88-vdW": 1.17, "RPBE": 1.07, "range": "0.16 eV, 14% of their mean size (0.09 eV without RPBE)"}, "clean": {"rev-vdW-DF2": 1.33, "r²SCAN+rVV10": 1.48, "optB88-vdW": 1.33, "RPBE": 1.24}}, "reaction_energy_eV": {"covered": {"rev-vdW-DF2": 0.88, "r²SCAN+rVV10": 0.83, "optB88-vdW": 0.85, "RPBE": 1.38, "range": "0.55 eV, 56% of their mean size (0.05 eV without RPBE)", "signs": "agree"}, "clean": {"rev-vdW-DF2": 0.04, "r²SCAN+rVV10": -0.02, "optB88-vdW": 0.05, "RPBE": 0.32}}, "rise_of_the_top_from_the_clean_face_eV": {"rev-vdW-DF2": 0.67, "r²SCAN+rVV10": 0.64, "optB88-vdW": 0.63, "RPBE": 0.9, "range": "0.27 eV, 38% of their mean size (0.04 eV without RPBE)", "signs": "agree"}, "rates": {"about": "By transition-state theory, at kT/h over the highest in free energy of the top and the two sides, with no tunnelling, diffusion or count of equivalent paths. Where two fragments meet, a constant is per site, and is to be multiplied by both coverages. The adsorbate's atoms vibrate harmonically on a rigid slab, with imaginary modes and those under 50 cm⁻¹ raised to that, which understates the entropy of what is loosely bound. They leave out the layer's own vibrations and the entropy of its arrangements.", "°C": [200, 300, 400], "forward": {"rev-vdW-DF2_zero_point_change_to_the_top_eV": -0.15, "rev-vdW-DF2_prefactor_over_the_top_at_300_°C_per_s": "1.2e+10", "log10_rate_constant_per_s": {"rev-vdW-DF2": [-9.8, -6.4, -3.9], "r²SCAN+rVV10": [-10.3, -6.8, -4.3], "optB88-vdW": [-9.8, -6.3, -3.9], "RPBE": [-14.4, -10.2, -7.2], "range": [4.6, 3.9, 3.3], "range_without_RPBE": [0.5, 0.5, 0.4]}}, "backward": {"rev-vdW-DF2_zero_point_change_to_the_top_eV": -0.09, "rev-vdW-DF2_prefactor_over_the_top_at_300_°C_per_s": "2.2e+13", "log10_rate_constant_per_s": {"rev-vdW-DF2": [2.0, 4.1, 5.5], "r²SCAN+rVV10": [1.0, 3.2, 4.8], "optB88-vdW": [1.7, 3.8, 5.3], "RPBE": [2.8, 4.7, 6.0], "range": [1.8, 1.5, 1.2], "range_without_RPBE": [1.0, 0.9, 0.7]}}, "from_the_gas": {"about": "Of an ideal gas that is trapped at every collision, and then either leaves or takes this step, on 15 sites a nm². It assumes a free way to where the path begins, which may be a ready hole in the layer, so the real chance may be orders of magnitude lower.", "collisions_per_site_and_s_at_10_Pa": [20000.0, 18000.0, 17000.0], "log10_chance_per_collision_if_the_way_in_is_free": {"rev-vdW-DF2": [-21.1, -17.8, -15.4], "r²SCAN+rVV10": [-21.5, -18.1, -15.7], "optB88-vdW": [-20.5, -17.3, -15.0], "RPBE": [-28.6, -24.0, -20.7], "range": [8.1, 6.7, 5.7], "range_without_RPBE": [1.0, 0.8, 0.7]}}}, "in_rev-vdW-DF2": {"apart": {"CH4*": "it lies clear of the slab", "CH3*": "C to 1 Al and 1 Sc", "H*": "H to 1 Al and 1 Sc"}, "along_the_path": {"before": {"eV_against_the_top_on_the_structures_mesh": -1.82, "parting_C1–H5_Å": 1.1, "bonded": "it lies clear of the slab"}, "top": {"eV_against_the_top_on_the_structures_mesh": 0.0, "parting_C1–H5_Å": 1.75, "bonded": "C to 1 Sc; H to 1 Al and 1 Sc"}, "after": {"eV_against_the_top_on_the_structures_mesh": -0.16, "parting_C1–H5_Å": 2.35, "bonded": "C to 1 Sc; H to 1 Al and 1 Sc"}}, "at_the_top": {"bonds_to_the_slab_Å": {"C1–Sc(s)": [2.55], "H5–Al(s)": [1.81], "H5–Sc(s)": [1.95]}, "own_bonds_Å": {"C1–H2": 1.11, "C1–H3": 1.1, "C1–H4": 1.1}, "bader_charge_e": -0.97, "bader_charges_e": {"C1": -0.33, "H2": -0.03, "H3": -0.02, "H4": -0.02, "H5": -0.56}, "work_function_eV": {"the_layer_alone": 3.47, "with_it": 3.69}, "wavenumbers_cm-1": "625i 194 254 270 294 391 675 759 1082 1311 1407 1426 2893 3008 3050", "to_the_nearest_spectators_Å": ["H4–H(l) 2.06", "H3–H(l) 2.20", "H4–H(l) 2.20"], "structure_Å": "C1 0.00 0.00 2.58; H2 0.89 0.57 2.90; H3 -0.89 0.43 3.06; H4 0.11 -1.03 2.94; H5 -0.71 -0.72 1.15; Sc(s) -0.06 0.83 0.17; Al(s) -1.45 -1.49 -0.31; H(l) 2.00 -1.40 2.21; H(l) -2.93 0.24 2.24; H(l) -0.84 -2.82 2.10"}}, "notes": ["In RPBE the reactant lies above the free molecule at this structure, so barriers and rates from that state mean little there."], "run_times": ["a search for a fragment's layers with the learned potential PET-MAD (128 atoms): 4,426 s on 16 vCPUs (AMD EPYC).", "anneals by molecular dynamics, and relaxations with a learned potential, and not DFT (104 atoms): 67 s on one shared H100.", "relaxations with a learned potential, and not DFT (104 atoms): 1 s on one shared H100.", "rev-vdW-DF2 relaxation of a slab in our DFT code, 5 runs (104 atoms): 49 to 334 s each on 16 vCPUs (AMD EPYC, Intel Xeon).", "rev-vdW-DF2 single point on a slab in our DFT code, with a search for lower electronic states, 3 runs (104 to 109 atoms): 62 to 251 s each on 16 vCPUs (AMD EPYC, Intel Xeon).", "a search for a fragment's poses with the learned potential PET-MAD (69 atoms): 128 s on 16 vCPUs (AMD EPYC).", "a search for a step's saddles with the learned potential PET-MAD, 2 runs (69 to 109 atoms): 1,291 to 2,936 s each on 16 vCPUs (AMD EPYC, Intel Xeon).", "a search for a fragment's poses among spectators with the learned potential PET-MAD (109 atoms): 482 s on 16 vCPUs (AMD EPYC).", "rev-vdW-DF2 search for a saddle and its ends in our DFT code, with the learned potential PET-MAD choosing the steps (109 atoms): 1,031 s on 16 vCPUs (Intel Xeon).", "r²SCAN+rVV10 single point on a slab in our DFT code, with a search for lower electronic states, 2 runs (104 to 109 atoms): 99 to 213 s each on 16 vCPUs (AMD EPYC, Intel Xeon).", "optB88-vdW single point on a slab in our DFT code, with a search for lower electronic states, 2 runs (104 to 109 atoms): 35 to 81 s each on 16 vCPUs (AMD EPYC, Intel Xeon).", "RPBE single point on a slab in our DFT code, with a search for lower electronic states, 2 runs (104 to 109 atoms): 38 to 69 s each on 16 vCPUs (AMD EPYC, Intel Xeon).", "rev-vdW-DF2 force constants of an adsorbate by finite differences in our DFT code (109 atoms): 285 s on 16 vCPUs (AMD EPYC)."]}